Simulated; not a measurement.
{"formula": "BaCu2(PO4)2·H2O", "space_group": "P2_12_12_1", "property": "magnetic ordering temperature, exchange couplings and magnons", "method": {"name": "r²SCAN+U (U = 3 eV on Cu) fit to collinear orders' energies, with a classical Monte Carlo", "program": "The DFT code and UppASD 6.0.2", "known_error": "Our tests had too few crystals with such spins to give its error."}, "notes": ["The couplings are from the energies of collinear orders, with the relaxed crystal held. 13 runs were made, in cells of up to 128 atoms. The k-meshes have 8 to 16 points.", "Without a U, this fit gave KCuF₃ five times its measured temperature, so with spins on Cu its temperatures may be far too high.", "The Curie–Weiss temperature is much rougher than an ordering temperature, and can have the wrong sign where couplings compete.", "A coupling's neighbours are the number of such pairs that an atom of its first site has, on average.", "With the same couplings, quantum spins S would have mean-field and Curie–Weiss temperatures (S + 1)/S times as large as these classical ones.", "With a U the couplings and magnons may still be too strong. Classical spins order too low, which can hide that in the temperature.", "An element's sites are numbered as they come in the structure.", "The remaining notes are on the crystal's structure and ground state.", "In our tests on ten oxides and oxychlorides of divalent Cu, the gap in r²SCAN with a U missed measured ones by 0.4 eV on average, and was from 1.0 too narrow to 0.4 too wide.", "r²SCAN+U can choose the wrong magnetic order, or give one to a crystal that really has none."], "caution": "Some of these results are doubtful; see the notes after them.", "structure": {"cell": {"a": 5.17, "b": 9.733, "c": 14.612}, "sites": [["Ba", "4a", 0.0053, 0.0221, 0.4639], ["Cu", "4a", 0.0226, 0.7509, 0.2608], ["Cu", "4a", 0.1043, 0.9869, 0.7193], ["H", "4a", 0.0151, 0.0814, 0.0867], ["H", "4a", 0.1412, 0.4818, 0.3514], ["P", "4a", 0.0158, 0.7759, 0.8667], ["P", "4a", 0.0217, 0.6969, 0.6228], ["O", "4a", 0.0058, 0.3536, 0.8762], ["O", "4a", 0.0107, 0.0412, 0.1484], ["O", "4a", 0.0207, 0.1356, 0.9711], ["O", "4a", 0.0519, 0.8221, 0.9642], ["O", "4a", 0.0577, 0.6188, 0.8601], ["O", "4a", 0.1909, 0.1338, 0.8107], ["O", "4a", 0.2104, 0.3474, 0.1597], ["O", "4a", 0.2276, 0.8451, 0.8037], ["O", "4a", 0.2486, 0.6788, 0.1688]], "relaxed_in": "r²SCAN+U (U = 3 eV on Cu)", "starting_structure": "a measured one from the Crystallography Open Database"}, "values": {"neel_temperature_K": 7.7, "mean_field_temperature_K": 22, "curie_weiss_temperature_K": -23, "model_keeps_the_order": true, "magnon_bandwidth_meV": 13, "fastest_magnon_speed_km_per_s": 4.5, "mean_spins_with_what_they_induce_μB": {"Cu1": 1.0, "Cu2": 1.0}, "chief_couplings": [{"pair": "Cu1–Cu2", "distance_Å": 3.18, "neighbours": 1, "spins": "opposed", "J_meV": 0.08}, {"pair": "Cu1–Cu2", "distance_Å": 3.26, "neighbours": 1, "spins": "opposed", "J_meV": -2.41}, {"pair": "Cu1–Cu2", "distance_Å": 3.81, "neighbours": 1, "spins": "parallel", "J_meV": 0.06}, {"pair": "Cu1–Cu2", "distance_Å": 4.17, "neighbours": 1, "spins": "parallel", "J_meV": 0.03}, {"pair": "Cu1–Cu1", "distance_Å": 4.88, "neighbours": 2, "spins": "parallel", "J_meV": -0.22}, {"pair": "Cu1–Cu1", "distance_Å": 5.17, "neighbours": 2, "spins": "opposed", "J_meV": -2.07}, {"pair": "Cu2–Cu2", "distance_Å": 5.06, "neighbours": 2, "spins": "opposed", "J_meV": -1.39}]}, "ground_state": {"method": "r²SCAN+U", "program": "dft", "energy_above_hull_meV_per_atom": 0, "magnetic_order": "antiferromagnetic"}, "notes_on_the_results": {"notes": ["They are fitted to E = −Σ J e·e over pairs of unit vectors, so a positive J favours parallel spins. There are 8 couplings, out to 7.1 Å, which take in those of longer bonds. Of the couplings, 1 is too small to tell from none, and taken as none. The fit has no separate term for 3 bonds within that reach, the shortest at 5.17 Å, so their couplings are either missing or taken in by others. The fit misses the energies by 0.00 meV per spin, where those energies span 5.8 meV per spin.", "All of one atom's couplings add up to: Cu1 +6.10, Cu2 +5.20 meV. In such a sum each counts as positive where it favours this order. In the model, parallel spins lie 5.8 meV per spin above this order, with the structure held.", "In the model this order is stable against every small turn, so no spiral, canting or other order lies lower.", "In one direction its order has next to no stiffness, since its layers or chains are hardly coupled or since couplings cancel, and a lone layer or chain of such spins never quite orders. So the Monte Carlo's figure is only an estimate: the temperature at which the order spreads across the finite sample that was simulated, or across one of its layers. Whether and where the real crystal orders would depend on its anisotropy and on quantum fluctuations, which are left out.", "The magnons are from linear spin-wave theory without anisotropy. The long waves' speed in the slowest direction couldn't be settled."]}, "run_times": {"this_property": ["r²SCAN+U single point, 13 runs (spin-polarised): from 27 s (64 atoms, 16 k-points) to 92 s (128 atoms, 8 k-points) on 16 vCPUs (AMD EPYC), summing to 10 min.", "UppASD, classical Heisenberg Monte Carlo temperature scan with the model's ground state and spin waves (16 spins and 56 couplings per cell, supercells of some thousands of spins): 56 s on 16 vCPUs (AMD EPYC).", "Together these used 3.0 vCPU-hours."]}}